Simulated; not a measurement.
{"formula": "LiYSiO4", "space_group": "P2_1/c", "property": "surface energy and band edges", "of": {"face": "(0 0 1)", "termination": "half a plane of O, with O at 0.24 Å beneath it as cut"}, "method": {"name": "r²SCAN on a slab, with HSE06 for the band edges that are marked so", "program": "dft", "known_error": "In our tests on ten faces, ionisation energies were on average 0.4 eV off in HSE06 and 0.8 in r²SCAN, and up to 1.1 and 1.7 too low (MgO), and seven faces' affinities 0.3 and 0.4 eV off on average, and up to 0.9 and 1.2; the surface energy is untested."}, "notes": ["The band edges are the crystal's own, and leave out the face's states in the gap.", "The cut leaves half of one plane on each side, and a face that ends in a whole plane can have very different values.", "The cut breaks 12.0 Y–O (2.28 to 2.29 Å) and 6.0 Li–O (2.04 Å) bonds per nm², besides 6.0 Li–O (2.68 Å) contacts, for the two new faces together.", "The slab is bare and stoichiometric. A learned potential (PET-OMat) chose its cut and starting positions, from which r²SCAN relaxed it, with its middle held. A reconstruction may have been missed.", "The remaining notes are on the crystal's structure and ground state.", "The gap in r²SCAN is typically 20 to 30% too narrow, by our tests."], "structure": {"cell": {"a": 5.405, "b": 6.181, "c": 10.835, "beta": 113.59}, "sites": [["Li", "4e", 0.0799, 0.1337, 0.4305], ["Y", "4e", 0.4465, 0.6177, 0.6523], ["Si", "4e", 0.0947, 0.6512, 0.3588], ["O", "4e", 0.1843, 0.6633, 0.9747], ["O", "4e", 0.2252, 0.0713, 0.9447], ["O", "4e", 0.2312, 0.1402, 0.2236], ["O", "4e", 0.2393, 0.6613, 0.2518]], "relaxed_in": "r²SCAN", "starting_structure": "a calculated one from the Materials Project", "slab": {"atoms": 84, "thickness_A": 29.8, "surface_cell": {"a": 5.4, "b": 6.18, "gamma": 90.0}}}, "values": {"surface_energy_J_per_m2": 1.44, "ionisation_energy_eV": 7.81, "electron_affinity_eV": 1.94, "ionisation_energy_hse06_eV": 8.64, "electron_affinity_hse06_eV": 1.66, "gap_at_face_eV": 4.67, "filled_surface_states_above_valence_top_eV": 0.81, "empty_surface_states_below_conduction_bottom_eV": 0.38, "tensile_surface_stress_averaged_over_directions_N_per_m": -1.0, "outer_atoms_move_out_from_slab_middle_A": {"O": -0.19}}, "ground_state": {"method": "r²SCAN", "program": "dft", "energy_above_hull_meV_per_atom": 0, "magnetic_order": "none"}, "notes_on_the_results": {"notes": ["Another cut of this face gives 1.3 J/m²."]}, "run_times": {"this_property": ["The learned potential PET-OMat, first guess at the structure, which DFT may not use (28 atoms): 8 s on 4 vCPUs (Intel Xeon).", "The learned potential PET-OMat, screening and relaxations of candidate slabs, 4 runs: from 2.5 min (at most 128 atoms, 1 face) to 15 min (at most 128 atoms, 15 faces) on 16 vCPUs, summing to 27 min.", "r²SCAN relaxation in a fixed cell (112 atoms, 4 k-points, cell with vacuum, 6 steps): 5 s on one H100 GPU.", "r²SCAN relaxation in a fixed cell (112 atoms, 4 k-points, cell with vacuum, 6 steps): 72 s on 16 vCPUs (Intel Xeon).", "r²SCAN single point, 4 runs: from 20 s (28 atoms, 54 k-points) to 2.5 min (112 atoms, 6 k-points, cell with vacuum) on 4 vCPUs, summing to 5.0 min.", "r²SCAN relaxation in a fixed cell, 8 runs (cell with vacuum): from 19 s (56 atoms, 9 k-points, 6 steps) to 92 s (168 atoms, 4 k-points, 8 steps) on 16 vCPUs, summing to 5.5 min.", "r²SCAN single point, 12 runs (cell with vacuum): from 17 s (56 atoms, 6 k-points) to 1.9 min (168 atoms, 6 k-points) on 16 vCPUs, summing to 7.1 min.", "r²SCAN single point, 2 runs: 16 s (28 atoms, 48 k-points) and 29 s (56 atoms, 6 k-points, cell with vacuum) on 4 vCPUs.", "r²SCAN single point with band energies, 5 runs (cell with vacuum): from 47 s (84 atoms, 16 k-points, bands at 29 k-points) to 3.1 min (168 atoms, 6 k-points, bands at 14 k-points) on 16 vCPUs, summing to 8.2 min.", "r²SCAN single point with band energies, 2 runs (28 atoms, bands at 1 k-point): 19 s (18 k-points) and 24 s (24 k-points) on 4 vCPUs (Intel Xeon).", "HSE06 single point, 6 runs: from 12 s (28 atoms, 18 k-points) to 3.1 min (56 atoms, 6 k-points, cell with vacuum) on 16 vCPUs, summing to 8.9 min.", "Together these used 16 vCPU-hours and 5 s of an H100.", "These runs were for 5 cuts of its faces together."]}}